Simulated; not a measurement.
{"formula": "B3AsO6", "space_group": "C2/c", "property": "effective masses", "method": {"name": "r²SCAN without spin–orbit coupling or phonons, as the bare bands' conductivity masses, averaged over each edge's carriers at 300 K", "program": "The DFT code and BoltzTraP2 26.3.1", "known_error": "In our tests against HSE06 with spin–orbit coupling, r²SCAN's mean masses were 8% off for the electrons of 12 semiconductors and 13% off for the holes of nine, which were mostly too light."}, "notes": ["A carrier's mass is the harmonic mean over directions.", "The distance to the next band is the least at one k-point, among the states within 0.1 eV of the edge.", "Coordinates of k are in the reciprocal axes of the conventional cell.", "The remaining notes are on the crystal's structure and ground state.", "The gap in r²SCAN is typically 20 to 30% too narrow, by our tests."], "values": {"electron_mass_mₑ": 1.9, "electron_masses_by_direction_mₑ": {"along c": 1.6, "normal to the bc plane": 1.7, "along b": 2.6}, "electron_density_of_states_mass_mₑ": 1.8, "effective_density_of_conduction_states_at_300_K_per_cm3": 6.2e+19, "conduction_bottom_at": "zone-boundary point k = (0, 1, 0)", "distance_to_the_next_conduction_band_eV": 1.12, "hole_mass_mₑ": 2.3, "hole_masses_by_direction_mₑ": {"at 14° from the normal to the bc plane": 1.1, "at 14° from c": 2.9, "along b": 15}, "hole_density_of_states_mass_mₑ": 5.2, "effective_density_of_valence_states_at_300_K_per_cm3": 3e+20, "valence_top_at": "near k = (0.38, 0.04, −0.5)", "distance_to_the_next_valence_band_eV": 0.19}, "structure": {"cell": {"a": 9.871, "b": 8.315, "c": 6.233, "beta": 126.96}, "sites": [["B", "4e", 0, 0.2144, 0.25], ["B", "8f", 0.2106, 0.4255, 0.5658], ["As", "4e", 0, 0.7094, 0.25], ["O", "8f", 0.0757, 0.3224, 0.49], ["O", "8f", 0.1279, 0.1217, 0.2667], ["O", "8f", 0.1763, 0.4206, 0.9664]], "relaxed_in": "r²SCAN", "starting_structure": "a calculated one from the Open Quantum Materials Database"}, "ground_state": {"method": "r²SCAN", "program": "dft", "energy_above_hull_meV_per_atom": 92, "magnetic_order": "none"}, "notes_on_the_results": {"notes": ["The remaining notes are on the crystal's structure and ground state.", "Another structure of this formula, one built by analogy in space group C2, lies 84 meV per atom below the crystal."]}, "run_times": {"this_property": ["r²SCAN single point with band energies, 5 runs (20 atoms, 45 k-points): from 9 s (bands at 84 k-points) to 27 s (bands at 320 k-points) on 16 vCPUs (Intel Xeon), summing to 85 s.", "r²SCAN single point with band energies (20 atoms, 45 k-points, bands at 1 k-point): 12 s on 4 vCPUs (Intel Xeon).", "BoltzTraP2, band interpolation and Boltzmann transport (20 atoms, 4 bands, 592 irreducible k-points): 7 s on 4 vCPUs (AMD EPYC).", "Together these used 24 vCPU-minutes."]}}